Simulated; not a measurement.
{"formula": "YCu2P2", "space_group": "P-3m1", "property": "orbital make-up of the electronic states", "method": {"name": "r²SCAN, with Löwdin's projections of the states", "program": "our DFT code", "known_error": "In our tests on 61 crystals, our DFT code and VASP agreed within 0.05 eV on a centre and 1 point on a share nine times in ten, but another choice of orbitals often changes a share by 10 to 60% of itself, and typically moves a centre by 0.1 eV, or by 0.3 for an early metal's d and 0.7 for a metal's p."}, "notes": ["Our DFT code projects the states on free atoms' orbitals, made orthogonal by Löwdin's method, and our own script averages over energy, so counts and shares are approximate.", "A shell's centre is the mean energy of the middle 80% of its filled states, over all its element's atoms, and its marks are the means around their 10% and 90% points. Its count includes its share of the bonds, so a formally empty shell has one too.", "Energies are from the Fermi level, and states are counted down to −12 eV, or −17 for Y 4d and P 3p. A shell may have gaps between its marks, so its centre is a mean and needn't be a level. Weight in a distant band can pull a mark far out, and the centre too.", "Densities of states are of both spins, and are converged to about 5%, except beside narrow peaks and in dips. Those at the Fermi level are averaged over about 0.1 eV, so beside a steep edge they take in its tail.", "The rest of the states lies in shells that aren't named, such as most elements' outer s, or in no orbital, as between the atoms. Most metals' empty p shells aren't projected on, so their neighbours' counts and shares take in part of that weight.", "The d shell of Y is wide enough to take in part of the neighbours' states, so its weight in the filled states and at the Fermi level can be too high."], "values": {"filled_shells": {"Y 4d": {"electrons_per_atom": 2.2, "centre_eV": null, "lower_mark_eV": null, "upper_mark_eV": -0.4}, "Cu 3d": {"electrons_per_atom": 9.7, "centre_eV": -3.09, "lower_mark_eV": -4.4, "upper_mark_eV": -1.6}, "P 3p": {"electrons_per_atom": 4.1, "centre_eV": -3.27, "lower_mark_eV": -5.4, "upper_mark_eV": -0.5}}, "states_at_the_fermi_level_per_eV_per_atom": 0.46, "mean_states_per_eV_per_atom_in_ranges_from_the_fermi_level": {"−1.5 to 0 eV": 0.63, "−0.3 to 0 eV": 0.6, "0 to 0.3 eV": 0.35, "0 to 1.5 eV": 0.14}, "shares_at_the_fermi_level_percent": {"P 3p": 52, "Cu 3d": 28, "Y 4d": 14, "the rest": 6}, "states_at_the_fermi_level_per_eV_per_atom_of_its_element": {"Y 4d": 0.31, "Cu 3d": 0.32, "P 3p": 0.6}}, "structure": {"cell": {"a": 3.893, "c": 6.408}, "sites": [["Y", "1a", 0, 0, 0], ["Cu", "2d", "1/3", "2/3", 0.3645], ["P", "2d", "1/3", "2/3", 0.7333]], "relaxed_in": "r²SCAN", "starting_structure": "a calculated one from the Alexandria database"}, "ground_state": {"method": "r²SCAN", "program": "our DFT code", "energy_above_hull_meV_per_atom": 0, "magnetic_order": "none"}, "notes_on_the_results": {"notes": ["Part of Y 4d lies far down, among the s bands, which pull its lower mark down to −9.2 eV, and can pull its centre too, which comes out at −3.03 eV, so neither is given as a value.", "Within 1.5 eV of the Fermi level the density of states, per eV and atom and averaged over about 0.1 eV, is highest (0.84) at −0.55 eV. Within 1.5 eV of the Fermi level it is lowest (0.029) at +1.20 eV."]}, "run_times": {"this_property": ["Our DFT code, r²SCAN single point with density of states (5 atoms, 726 k-points, 3,610-point k-mesh for the density of states): 27 s on 4 vCPUs (AMD EPYC)."]}}